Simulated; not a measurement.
{"material": "amorphous Si₈₁Ba₁₉ oxynitride with 77% N", "nominal_atomic_percent": {"Ba": 8.24, "N": 43.62, "O": 13.03, "Si": 35.11}, "how_its_cells_were_made": "The learned potential PET-MAD-S 1.6 cooled 6 melts of about 99 atoms (starting temperature 3900 to 4400 K) at 86 to 96 K/ps, with its pressure corrected to DFT's, to 45% of their starting temperature, and then to 300 K in a few ps. VASP, in r²SCAN+rVV10 without spin, then relaxed each glass's atoms and volume at 0 K. Springs kept the hot anions from pairing. So fast a quench leaves more disorder than a real glass has, and the composition may really crystallise or unmix.", "cell": "Number 4 of 6. One cell's values scatter about the glass's.", "atoms_in_the_cell": {"Ba": 8, "N": 42, "O": 13, "Si": 34}, "structure": {"method": "A learned potential's quench, last relaxed in r²SCAN+rVV10 by our DFT code.", "cubic_cell_side_angstrom": 10.964, "positions_angstrom": {"Ba": [[7.95, 9.46, 2.84], [1.97, 7.83, 0.83], [4.76, 9.02, 8.14], [7.34, 2.75, 2.07], [1.3, 0.58, 9.36], [2.93, 1.85, 6.34], [9.3, 3.69, 10.11], [4.76, 5.07, 6.64]], "N": [[8.68, 3.82, 5.77], [2.09, 3.28, 0.29], [0.82, 0.85, 3.08], [10.84, 5.09, 4.51], [6.14, 7.46, 5.64], [3.45, 8.26, 5.59], [4.73, 9.71, 1.23], [10.03, 10.09, 7.4], [5.13, 0.39, 6.36], [4.28, 6.95, 0.34], [6.78, 1.61, 4.41], [0.69, 5.27, 2.04], [5.39, 9.93, 4.12], [7.91, 1.28, 6.9], [2.48, 6.0, 4.47], [3.8, 1.25, 3.73], [9.1, 6.69, 5.79], [6.18, 0.38, 8.99], [9.26, 9.03, 10.01], [0.67, 8.03, 5.33], [2.01, 6.4, 7.33], [10.86, 10.88, 0.42], [7.78, 8.15, 7.89], [2.05, 3.49, 3.11], [1.2, 5.61, 9.87], [1.74, 3.21, 8.47], [4.03, 4.32, 10.09], [10.51, 7.44, 8.66], [7.49, 5.65, 7.43], [4.68, 7.82, 3.02], [2.66, 9.74, 3.34], [6.93, 2.45, 10.36], [1.53, 10.46, 5.97], [6.94, 7.55, 1.32], [8.33, 6.36, 10.13], [9.68, 2.02, 4.63], [9.9, 10.13, 4.67], [9.0, 0.68, 9.4], [8.74, 5.2, 1.59], [10.41, 4.83, 7.72], [4.25, 1.56, 10.6], [7.86, 10.96, 0.59]], "O": [[2.7, 0.49, 1.31], [10.45, 1.94, 7.72], [10.04, 7.21, 3.16], [10.77, 2.67, 1.35], [4.43, 3.22, 1.87], [5.73, 6.46, 9.13], [3.24, 10.06, 10.0], [5.41, 2.53, 7.95], [6.31, 5.07, 0.34], [4.36, 3.63, 4.67], [9.41, 0.73, 2.52], [0.67, 3.18, 5.93], [10.38, 7.19, 0.7]], "Si": [[9.3, 0.73, 7.75], [2.17, 4.26, 9.78], [7.55, 6.11, 0.78], [7.57, 7.2, 6.41], [10.12, 6.07, 1.93], [3.7, 2.98, 3.38], [5.41, 0.6, 4.7], [5.01, 8.21, 4.69], [8.98, 5.17, 6.74], [9.39, 8.77, 8.31], [10.28, 0.59, 3.95], [8.09, 2.14, 5.38], [6.24, 1.06, 7.4], [5.54, 1.99, 9.54], [1.15, 3.65, 1.63], [2.44, 0.43, 2.94], [2.16, 6.97, 5.78], [3.88, 10.88, 0.27], [10.41, 6.79, 4.7], [4.32, 9.5, 2.85], [10.25, 3.57, 5.06], [5.0, 5.7, 10.5], [7.34, 6.65, 8.8], [1.44, 5.03, 3.68], [9.71, 7.41, 10.22], [5.3, 7.81, 1.37], [2.24, 9.32, 4.96], [9.32, 10.54, 10.75], [10.94, 9.72, 5.9], [3.78, 3.07, 0.36], [0.68, 6.15, 8.34], [10.79, 1.01, 1.66], [7.44, 0.82, 10.16], [0.37, 3.36, 7.53]]}}, "density": {"method": "The volume that VASP's r²SCAN+rVV10 gave after the learned potential's quench.", "known_error": "It was 4% from the measured density (root mean square) in 45 oxide glasses and dense films.", "g_per_cm3": 3.59}, "thermal_conductivity": {"method": "Calculated by the harmonic theory of Allen and Feldman, in r²SCAN+rVV10 without spin, by our plane-wave PAW DFT code. That relaxed the cell's atoms again at its volume, to 0.003 eV/Å, and found its force constants by perturbation theory, at 500 eV and Γ. They were interpolated to 4×4×4 wavevectors, with the long-ranged forces of the Born charges. A mode's diffusivity sums its couplings to the others by the heat flux, and we gave that sum's delta function a Gaussian's standard deviation of 1.6 meV, which is four spacings of the lower half of the modes. The modes have Bose–Einstein statistics, and the structure is frozen at every temperature. Anharmonicity, the long free paths of sound waves, any electrons' heat and a film's interfaces are left out.", "known_error": "It usually reads low, and it failed its check on films. For about 55 bulk oxide glasses at room temperature, it gave a median 0.8 of the measured value, and 0.65 to 1.1 for eight in ten. About a quarter of those were measured as diffusivities, which we multiplied by our own heat capacities. For 19 oxide and nitride films the median was 0.8 too, but that range was 0.5 to 1.6, and it predicted the changes between one laboratory's films no better than assuming none. In–Zn and In–Ga–Zn oxides read 0.45 to 0.75, and no oxide of Hf or Zr could be checked. Other temperatures are nearly unchecked, and the cold values can be much lower still, as Si₃N₄'s was at 100 K.", "at_300_k_w_per_m_k": 0.834, "along_x_y_and_z_at_300_k_w_per_m_k": [0.827, 0.769, 0.905], "by_temperature_w_per_m_k": {"100 K": 0.34, "150 K": 0.52, "200 K": 0.655, "250 K": 0.757, "300 K": 0.834, "400 K": 0.938, "500 K": 1.0, "600 K": 1.04}}, "dielectric_response": {"method": "Perturbation theory in r²SCAN+rVV10 by our DFT code, on a shifted 2×2×2 mesh, with the ions' part from the harmonic modes at Γ. One soft mode can dominate that part in a cell.", "known_error": "These weren't themselves checked against measurements. In 356 oxide cells both constants were a median 2% above those of a method in VASP, whose static constant erred by about 25% against measured oxides. That one was 1.6 to 1.8 times too high for five of nine films with much La or Zr, and only 0.4 to 0.6 of the four highest measured constants, those of Nb₂O₅, SrTa₂O₆, LaLuO₃ and a bismuth borate.", "electronic_dielectric_constant": 3.68, "static_dielectric_constant": 12.2, "mean_born_charges_e": {"Ba": 2.75, "N": -2.38, "O": -2.06, "Si": 3.09}}, "run_times": ["r²SCAN+rVV10 relaxation, perturbation theory with a field and Allen–Feldman sums in our DFT code (97 atoms): 356 s on 16 vCPUs (AMD EPYC)."]}